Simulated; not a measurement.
{"formula": "Ca3V5O12", "space_group": "C2/c", "property": "band gap and magnetic moments under pressure", "method": {"name": "r²SCAN+U (U = 1 eV on V), from cells of slightly less and more volume with the shape and atoms relaxed, at 0 K", "program": "dft", "known_error": "In our tests of r²SCAN on nine mostly stiff crystals without moments, the gap's dE/d ln V was on average 1.0 eV from the measured one and its dE/dP 7 meV per GPa, though a soft crystal's error per GPa can be many times that, and those tests say nothing of a magnet's slopes."}, "notes": ["The remaining notes are on the crystal's structure and ground state.", "The crystal's structure is within 0.1 Å of space group R-3c.", "In our tests on oxides, the gap in r²SCAN with a U missed measured ones by 0.5 eV on average, and was about as often too wide as too narrow.", "r²SCAN+U can choose the wrong magnetic order, or give one to a crystal that really has none.", "With a U, an order of the d orbitals can distort a crystal far more than it really does."], "caution": "Some of these results are doubtful; see the notes after them.", "values": {"gap_slope_with_pressure_meV_per_GPa": -7.2, "gap_slope_with_log_volume_eV": 0.96, "least_direct_gap_slope_with_log_volume_eV": 0.72, "log_moment_slope_with_log_volume": 0.12, "hydrostatic_bulk_modulus_GPa": 134}, "structure": {"cell": {"a": 12.415, "b": 17.54, "c": 10.746, "beta": 125.07}, "sites": [["Ca", "4e", 0, 0.125, 0.25], ["Ca", "4e", 0, 0.625, 0.25], ["Ca", "8f", 0.0629, 0.1877, 0.625], ["Ca", "8f", 0.1873, 0.4377, 0.3747], ["V", "4a", 0, 0, 0], ["V", "4b", 0, 0.5, 0], ["V", "4c", 0.25, 0.25, 0], ["V", "4d", 0.25, 0.25, 0.5], ["V", "8f", 0.0639, 0.3132, 0.1251], ["V", "8f", 0.1876, 0.0622, 0.8765], ["V", "8f", 0.2496, 0.126, 0.2507], ["O", "8f", 0.0088, 0.4092, 0.1197], ["O", "8f", 0.0606, 0.244, 0.4197], ["O", "8f", 0.0831, 0.1036, 0.1015], ["O", "8f", 0.0899, 0.2903, 0.9814], ["O", "8f", 0.1103, 0.0104, 0.4181], ["O", "8f", 0.1319, 0.4492, 0.6959], ["O", "8f", 0.1368, 0.0578, 0.6827], ["O", "8f", 0.1428, 0.159, 0.8816], ["O", "8f", 0.1442, 0.457, 0.9788], ["O", "8f", 0.1793, 0.3007, 0.7952], ["O", "8f", 0.2101, 0.3113, 0.3134], ["O", "8f", 0.2305, 0.149, 0.4008]], "relaxed_in": "r²SCAN+U (U = 1 eV on V)", "starting_structure": "a calculated one from the Alexandria database"}, "ground_state": {"method": "r²SCAN+U", "program": "dft", "energy_above_hull_meV_per_atom": 0, "band_gap_eV": 0.49, "magnetic_order": "ferromagnetic"}, "notes_on_the_results": {"notes": ["With 2% less and more volume (steps of 0.02 in ln V), and the shape and atoms relaxed, in the same magnetic order, the pressure changes by +2.81 and −2.56 GPa, which is a bulk modulus of 134 GPa. Each 1% of volume changes a by 0.35%, b by 0.34% and c by 0.35%, and the angles too.", "The r²SCAN+U gap changes by −20 meV when squeezed and by +18 meV when stretched, so dE/d ln V is 0.96 eV and dE/dP is −7.2 meV per GPa.", "The least direct gap changes by −16 meV when squeezed and by +13 meV when stretched, so its dE/d ln V is 0.72 eV and its dE/dP is −5.4 meV per GPa.", "The integral of the spin density's size, which is 0.39 μB per atom, changes by −0.23% when squeezed and by +0.24% when stretched, so d ln m/d ln V is 0.12. The net moment doesn't change.", "A slope of under 1 eV in the volume is within the method's error, so even its sign is unsure.", "The remaining notes are on the crystal's structure and ground state.", "The crystal's relaxation began in space group Ia-3d with 80 atoms in the primitive cell, and didn't keep that symmetry."]}, "run_times": {"this_property": ["r²SCAN+U relaxation in a fixed cell, 7 runs (80 atoms, 45 k-points, spin-polarised): from 3.0 min (1 step) to 16 min (7 steps) on 16 vCPUs (Intel Xeon), summing to 81 min.", "r²SCAN+U single point with band energies, 3 runs (80 atoms, 45 k-points, bands at 53 k-points, spin-polarised): 4.7 to 9.9 min each on 16 vCPUs (Intel Xeon), summing to 21 min.", "Together these used 27 vCPU-hours."]}}